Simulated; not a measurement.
{"film": "amorphous SnO₂", "guest": "La", "method": "Plane-wave PAW DFT in our DFT code, at Γ, in fixed periodic cells with one added atom of the guest. Many starts were proposed by a learned potential, and r²SCAN found every structure here, with a cutoff of 330 eV, coarse grids and a held total spin. Energies are single points at those structures, with a free spin and the program's search for lower electronic states, in r²SCAN, r²SCAN+rVV10 and PBEsol at 570 eV, and in HSE06 and DD-PBE0 at 510 eV. (The cutoffs are smooth, and the program's warnings quote their upper ends, 10% higher.) Another method may prefer another site, spin or path than r²SCAN's. DD-PBE0 is PBE0 with 1/ε∞ of exact exchange, here 0.23. A full shell with a wide gap was tested for a magnetic state only in r²SCAN. There is no spin–orbit coupling, and no thermal or zero-point term. A cell's highest filled and lowest empty Kohn–Sham levels are given where they lie at the guest, shifted for its images, which can put them outside the gap.", "cells": "The film is modelled by 6 periodic cells, with no surface, which were chosen from 8 for a low energy and a wide gap. First the learned potential PET-MAD-S 1.6 quenched them from the melt at a median rate of about 60 K/ps, with springs to keep hot anions from pairing. r²SCAN, in an earlier build of our DFT code, then aged each by keeping whichever of over 100 local disturbances lowered it, and r²SCAN+rVV10 relaxed it to zero stress. This record uses 2 of them.", "check_against_measurements": "We found no measured energy of solution or charge level to check these against. Ten ions' bonds in silica, two silicate glasses and As₂Se₃ were a mean of 3.7% from those in X-ray absorption, and mostly too long, which missed our mark of 3%. The measured ions have compensating charges nearby, which these lack, and six are in a glass of another composition.", "known_errors": "Cells scatter by a median 0.14 eV, and in 10 trials another seed's first search moved the stablest energy by a mean of 0.15 eV (each about 6% of a typical one), and at worst by 0.65 eV. In cells four times as large, 9 energies at charge +1 moved by a mean of 0.02 eV (about 1%), 16 at +2 by 0.10 eV (2%), and 10 at higher charges by 0.25 eV (5%), and at worst by 0.53 eV. About a tenth of charged sites have a potential that is centred away from the guest, and can be further off. VASP's r²SCAN, at the same structures, differed from 21 energies of solution by a mean of 0.04 eV (1.5%). A search twice as hard found a site over 0.1 eV lower for 16 of 81 charges, and ended that much higher for 3. Real films have rarer and deeper sites, and other defects, than a few small cells do, and their density may differ.", "film_alone": {"atoms_in_a_cell": {"O": 70, "Sn": 35}, "density_g_per_cm3": 6.86, "r²SCAN_permittivity_at_Γ_as_a_median_of_three_cells": {"static": 14.66, "optical": 4.26}, "gap_at_Γ_eV": {"r²SCAN": 1.22, "r²SCAN+rVV10": 1.19, "PBEsol": 0.62, "HSE06": 2.26, "DD-PBE0": 2.8}}, "definitions": "An energy of solution is that of moving one atom from its own crystal (fcc La, relaxed in each semilocal method on a dense mesh), or from the vacuum, to the lowest site found in a cell. Any electrons go to or from the middle of that method's gap. A real contact sets another Fermi level, and each eV higher adds the charge × 1 eV, so a negative energy needn't mean that the metal dissolves. A charge is the whole cell's, and needn't be the guest's oxidation state. Its images are corrected by Kumagai and Oba's scheme. Charges from 0 to +3 were tried. A learned potential relaxed over 100 starts in a cell, in its voids and its bonds, and at each charge r²SCAN relaxed the lowest few and some others. In cell 1 r²SCAN also started from low sites found there for Y and Au. In cell 2 r²SCAN also started from low sites found there for Au and Y. The guest replaces no atom, so a slow reaction with the film could end lower. A charge has values only if r²SCAN leaves no loose electron, hole or spin in the film in at least half of the cells, though the film's own bonds may take up or give a pair of electrons. A level under 0 or over the gap lies in a band. Two of the film's atoms count as bonded up to 0.33 Å over their covalent radii's sum, unless both are Si, Ge, B or P and they share two or more N, O or C neighbours. A bond is listed as broken or made only if their distance also changes by over 0.5 Å, and a metal's contacts with metals, Si or Ge aren't listed.", "stablest_charge_at_mid-gap": {"r²SCAN": "+3", "r²SCAN+rVV10": "+3", "PBEsol": "+3", "HSE06": "+3", "DD-PBE0": "+3"}, "its_mean_energy_of_solution_eV": {"from_its_crystal": {"r²SCAN": -9.8, "r²SCAN+rVV10": -10.15, "PBEsol": -9.52}, "from_the_free_atom": {"r²SCAN": -13.73, "r²SCAN+rVV10": -14.36, "PBEsol": -14.27, "HSE06": -14.61, "DD-PBE0": -14.6}}, "references'_moments_μB": {"the_free_atom": {"r²SCAN": 3.0, "r²SCAN+rVV10": 3.0, "PBEsol": 1.0, "HSE06": 1.0, "DD-PBE0": 1.0}}, "methods_agree_on": {"the_sign_from_its_crystal": true, "the_sign_from_the_free_atom": true}, "by_charge": {"+3": {"mean_from_its_crystal_eV": {"r²SCAN": -9.8, "r²SCAN+rVV10": -10.15, "PBEsol": -9.52}, "mean_from_the_free_atom_eV": {"r²SCAN": -13.73, "r²SCAN+rVV10": -14.36, "PBEsol": -14.27, "HSE06": -14.61, "DD-PBE0": -14.6}, "r²SCAN_lowest_sites": {"cell 1": {"from_its_crystal_eV": -9.9, "charge_correction_in_that_eV": 1.02, "film's_bonds_changed": {"broken": {"Sn–O": 11}, "made": {"Sn–O": 11}}, "neighbours_Å": "O 2.28, O 2.37, O 2.48, O 2.50, O 2.63, O 2.70, O 2.98, O 3.04", "guest's_Bader_charge_e": 2.25, "cell's_moment_μB": 0, "atoms_within_3.6_Å_of_the_guest_xyz": "O 0.26 1.93 -1.19; O -0.90 -2.15 -0.42; O 1.86 -0.94 1.36; O -1.85 1.20 1.17; O 0.65 1.30 2.19; O -0.62 -1.01 2.42; O -2.22 1.31 -1.50; O 1.65 -2.44 -0.76; Sn 3.25 -0.98 -0.08; Sn -1.13 1.07 3.16; O 2.78 -0.72 -2.07; Sn 1.27 -0.81 3.25; O -1.93 -0.98 -2.85; O 3.44 0.98 -0.35"}, "cell 2": {"from_its_crystal_eV": -9.7, "charge_correction_in_that_eV": 0.84, "film's_bonds_changed": {"broken": {"Sn–O": 13}, "made": {"Sn–O": 13}}, "neighbours_Å": "O 2.23, O 2.44, O 2.46, O 2.52, O 2.57, O 2.60, O 2.65, O 2.89, O 3.17", "guest's_Bader_charge_e": 2.22, "cell's_moment_μB": 0, "atoms_within_3.6_Å_of_the_guest_xyz": "O -1.13 -1.36 -1.35; O 1.76 -1.63 0.45; O -1.44 1.00 1.73; O -0.78 2.36 -0.42; O 1.30 -0.69 -2.11; O 1.75 1.72 -0.85; O 0.02 -1.34 2.29; O -2.30 -1.52 0.87; O 1.33 1.77 2.28; Sn -0.07 0.45 3.30; Sn -0.17 -1.95 -2.97"}}}}, "charges_with_no_value": {"0": "In r²SCAN an electron lies in the film, away from the guest, in most or all of the cells.", "+1": "In r²SCAN an electron lies in the film, away from the guest, in most or all of the cells.", "+2": "In r²SCAN an electron lies in the film, away from the guest, in most or all of the cells."}, "run_times": ["the guest's starting places, by geometry alone, 2 runs: 9 s each on 4 vCPUs (Intel Xeon).", "relaxations with a learned potential, and not DFT, 16 runs (106 atoms): 6 to 24 s each on one shared H100.", "relaxations at each charge, in r²SCAN at the searches' cutoff, in our DFT code, 2 runs (106 atoms): 46 to 69 s each on one H100.", "relaxations at each charge, in r²SCAN at the searches' cutoff, in our DFT code, 4 runs (106 atoms): 1 to 158 s each on 4 vCPUs (AMD EPYC 9755).", "single points in r²SCAN, then r²SCAN+rVV10, then PBEsol, with the search for lower states, in our DFT code, 4 runs (105 to 106 atoms): 111 to 170 s each on 8 vCPUs (AMD EPYC, AMD EPYC 9755).", "single points in HSE06, then DD-PBE0, with the search for lower states, in our DFT code, 2 runs (105 atoms): 25 to 34 s each on one H200.", "relaxations of the film with the guest taken out, in r²SCAN at the searches' cutoff, in our DFT code, 2 runs (105 atoms): 63 to 115 s each on 4 vCPUs (AMD EPYC 9755).", "single points in r²SCAN, with the search for lower states, in our DFT code, 2 runs (105 atoms): 47 to 51 s each on 8 vCPUs (AMD EPYC 9755).", "single points in HSE06, then DD-PBE0, with the search for lower states, in our DFT code, 2 runs (106 atoms): 27 to 28 s each on one H100.", "the free atom in r²SCAN, in our DFT code (1 atoms): 119 s on 8 vCPUs (AMD EPYC).", "the free atom in r²SCAN+rVV10, in our DFT code (1 atoms): 150 s on 8 vCPUs (AMD EPYC).", "the free atom in PBEsol, in our DFT code (1 atoms): 238 s on 8 vCPUs (AMD EPYC).", "the free atom in HSE06, in our DFT code (1 atoms): 66 s on 8 vCPUs (AMD EPYC).", "the free atom in DD-PBE0, in our DFT code (1 atoms): 69 s on 8 vCPUs (AMD EPYC).", "the guest's own crystal, relaxed in r²SCAN, in our DFT code (1 atoms): 37 s on 8 vCPUs (AMD EPYC).", "the guest's own crystal, relaxed in r²SCAN+rVV10, in our DFT code (1 atoms): 22 s on 8 vCPUs (AMD EPYC).", "the guest's own crystal, relaxed in PBEsol, in our DFT code (1 atoms): 11 s on 8 vCPUs (AMD EPYC)."]}